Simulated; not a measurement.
{"formula": "YAu8", "space_group": "I4/mmm", "property": "plasma frequency and Fermi velocity", "method": {"name": "r²SCAN", "program": "The DFT code and BoltzTraP2 26.3.1", "known_error": "In our tests on 28 metals, its plasma frequencies missed the measured ones by 13% in the median and were mostly too high, most of all in the magnets Fe and FeSn, at 1.7 and 2.6 times the measured."}, "notes": ["BoltzTraP2 interpolated the bands from 2112 irreducible k-points. The sums over the Fermi surface are at 300 K, without spin–orbit coupling. The plasma frequency is Drude's, unscreened. All electrons are taken to have one mean free path λ, which isn't calculated. Correlations that make electrons heavier are left out."], "values": {"plasma_frequency_eV": 5.22, "rms_fermi_velocity_1e5_m_per_s": 7.71, "resistivity_times_mean_free_path_1e-16_ohm_m2": 14.8, "lowest_plasma_frequency_eV": 4.73, "highest_plasma_frequency_eV": 6.09, "resistivity_times_mean_free_path_along_best_axis_1e-16_ohm_m2": 11.7, "resistivity_times_mean_free_path_along_worst_axis_1e-16_ohm_m2": 16.9}, "structure": {"cell": {"a": 8.741, "c": 4.372}, "sites": [["Y", "2a", 0, 0, 0], ["Au", "8h", 0.3321, 0.3321, 0], ["Au", "8i", 0.3354, 0, 0]], "relaxed_in": "r²SCAN", "starting_structure": "a calculated one from the Alexandria database"}, "ground_state": {"method": "r²SCAN", "program": "dft", "energy_above_hull_meV_per_atom": 62, "magnetic_order": "none"}, "notes_on_the_results": {"notes": ["The plasma frequency is 4.73 eV in the ab plane and 6.09 along c, with a root mean square of 5.22. On their own k-mesh, these sums have 0.33 states per eV and atom at the Fermi level.", "The resistivity times λ is 16.9 × 10⁻¹⁶ Ω m² in the ab plane and 11.7 along c, with a harmonic mean of 14.8."]}, "run_times": {"this_property": ["r²SCAN single point with band energies (9 atoms, 320 k-points, bands at 78 k-points): 19 s on 4 vCPUs (AMD EPYC).", "r²SCAN single point with band energies, 10 runs (9 atoms, 320 k-points): from 10 s (bands at 120 k-points) to 23 s (bands at 704 k-points) on 16 vCPUs (AMD EPYC), summing to 2.8 min.", "BoltzTraP2, band interpolation and Boltzmann transport, 5 runs (9 atoms, 4 bands): from 10 s (78 irreducible k-points) to 45 s (2,112 irreducible k-points) on 4 vCPUs (AMD EPYC), summing to 92 s.", "Together these used 52 vCPU-minutes."]}}